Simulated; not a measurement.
{"formula": "LaPdAgSn2", "space_group": "I-4m2", "property": "Mössbauer parameters", "of": {"nucleus": "119Sn"}, "method": {"name": "r²SCAN", "program": "dft", "known_error": "In our tests its isomer shifts missed 27 measured ones by 0.12 mm/s on average, and its splittings were typically a quarter off, and too large for tin(II)."}, "notes": ["The parameters are for atoms at rest. Velocities are for the γ ray of 23.87 keV. The splitting has the sign of eQVzz, for the excited level's tabulated quadrupole moment Q of −132 mb (Stone, IAEA, INDC(NDS)-0833, 2021).", "The isomer shift is against CaSnO₃ or SnO₂, from the density at the nucleus by a straight line that is fitted to the measured shifts of 27 sites. How well it ranks similar crystals hasn't been tested.", "Spin–orbit coupling is left out, which can move the gradients at and beside Sn. In our tests it moved some heavy elements' by next to nothing, and Bi's in Bi₂Se₃ by over half."], "structure": {"cell": {"a": 4.607, "c": 11.219}, "sites": [["La", "2a", 0, 0, 0], ["Pd", "2c", 0, 0.5, 0.25], ["Ag", "2d", 0, 0.5, 0.75], ["Sn", "4e", 0, 0, 0.3751]], "relaxed_in": "r²SCAN", "starting_structure": "a guess, made by putting other elements into a structure that a learned potential had relaxed, and scaling its cell"}, "values": {"sites": {"Sn": {"isomer_shift_mm_per_s": 1.76, "quadrupole_splitting_mm_per_s": -0.82, "Vzz_1e21_V_per_m2": 9.77, "asymmetry": 0.22, "Vzz_axis": "along c (towards a neighbouring Sn)"}}}, "ground_state": {"method": "r²SCAN", "program": "dft", "energy_above_hull_meV_per_atom": 56, "magnetic_order": "none"}, "notes_on_the_results": {"notes": ["By Löwdin's projections, Sn's valence shell holds 1.40 s and 3.05 p electrons, of which the p orbital along the axis of Vzz holds 0.89 electrons, and the two across it 1.08 each on average. These counts move charge from anions to cations, so they compare only between sites with like neighbours, and to about 0.03 electron. In our tests an imbalance of under 0.2 electron followed the gradient poorly. In a few test crystals an s electron was worth about +3.6 mm/s of shift, and a p electron −0.4.", "The remaining notes are on the crystal's structure and ground state.", "The crystal lies 56 meV per atom above another structure of this formula, one from OQMD in space group P4/nmm."]}, "run_times": {"this_property": ["r²SCAN single point with electric field gradients (5 atoms, 3,888 k-points): 12 s on 16 vCPUs (AMD EPYC).", "r²SCAN single point with electric field gradients (5 atoms, 1,600 k-points): 47 s on 4 vCPUs (Intel Xeon).", "r²SCAN single point (5 atoms, 864 k-points): 43 s on 4 vCPUs (Intel Xeon).", "Together these used 9.2 vCPU-minutes."]}}